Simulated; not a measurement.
{"formula": "MoFeP2", "space_group": "P6_3/mmc", "property": "magnetocrystalline anisotropy and orbital moments", "method": {"name": "r²SCAN with spin–orbit coupling, in the projected form, by second variation, summed by tetrahedra", "program": "dft", "known_error": "On 20 ferromagnetic metals in our tests, given their measured structures and orders, it had the measured easy direction for 16 and the anisotropy constant within a factor of two for 10, but another order can reverse its sign. r²SCAN has no unique form for spins that can tilt. On 60 random magnets with small cells, in the DFT code but with smearing, older PAW data and coarser k-meshes, the spin–orbit part in its multicollinear form, which we trust less, differed from the projected form's by a median of 21%, and had the other sign for 6. In the projected form, second variation came within 10% of self-consistent runs for 56 of the 58 of those that had both."}, "notes": ["The anisotropy is for 0 K, and includes the dipolar energy. We haven't tested the orbital moments against measurements.", "The remaining notes are on the crystal's structure and ground state.", "r²SCAN puts the magnetic metals Cr, Fe and Co too low in energy beside many of their compounds, so one that has been made can seem unstable, most of all where that element is among its competing phases.", "r²SCAN can give a metal moments that are too large, or that the real one lacks, and can choose the wrong order."], "structure": {"cell": {"a": 3.24, "c": 11.803}, "sites": [["Mo", "2b", 0, 0, 0.25], ["Fe", "2a", 0, 0, 0], ["P", "4f", "1/3", "2/3", 0.1164]], "relaxed_in": "r²SCAN", "starting_structure": "a calculated one from the Alexandria database"}, "values": {"anisotropy_constant_MJ_per_m3": -1.47, "anisotropy_energy_meV_per_magnetic_atom": -0.49, "easy_plane_at_right_angles_to": "c", "direction_is_clear_of_the_k_point_error": true, "orbital_moments_μB": {"spins along c": {"Fe": 0.035}, "spins along a": {"Fe": 0.034}}}, "ground_state": {"method": "r²SCAN", "program": "dft", "energy_above_hull_meV_per_atom": 43, "magnetic_order": "antiferromagnetic"}, "notes_on_the_results": {"notes": ["In the calculated order, spins are parallel out to 5.61 Å, and opposed in all of the Fe–Fe pairs at 5.90 Å and in none at 6.48 Å. The real crystal's pattern can be another.", "Spin–orbit coupling is added to the collinear state by second variation. In r²SCAN the spin moments within atomic spheres are Fe ±1.80 μB.", "The spins lie in the plane at right angles to c. Along c they cost 0.49 meV per magnetic atom more, so K = −1.47 MJ/m³, to within about 0.02 from the k-points and how they are summed.", "In meV per magnetic atom, the energy along a less that along c is made of −0.45 from spin–orbit coupling in second variation with smearing, +0.00 from removing the smearing and −0.04 from the dipolar fields between the atoms (without a sample's shape). Half the change in each element's spin–orbit energy is Mo +0.02, Fe −0.46, P +0.00. That splits what two elements cause together equally between them, and would add up to the first part if second order were exact.", "Orbital moments are means over a site's atoms, projected on orthogonalised (Löwdin) atomic orbitals, in second variation, and positive where parallel to the atom's spin.", "The dipolar part is summed over the spin density of the run without spin–orbit coupling. It leaves out each atom's field on itself, taking an atom to be all the points that lie nearest to it.", "In its projected form, r²SCAN sees the spin density only along the direction that is being tested, so a tilt of the spins away from that direction has no exchange field.", "The finest k-mesh has 4,608 points. The directions' energies are summed on it by tetrahedra, which have no smearing but converge more slowly with the k-mesh. The density, the spin and orbital moments and the elements' shares have a Gaussian smearing of 0.1 eV. The PAW data and the cutoff, of 561 eV, are the defaults of the DFT code."]}, "run_times": {"this_property": ["r²SCAN single point (8 atoms, 576 k-points, spin-polarised): 22 s on 4 vCPUs (Intel Xeon).", "NumPy and SciPy, dipolar sum over the spin density: 4 s on 4 vCPUs (Intel Xeon).", "r²SCAN single point with force-theorem magnetic anisotropy, continued from the converged state (8 atoms, 576 k-points, 4,608-point k-mesh for the non-self-consistent bands, spin-polarised): 2.7 min on 4 vCPUs (Intel Xeon).", "Together these used 13 vCPU-minutes."]}}